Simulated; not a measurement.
{"formula": "SrAs2O4", "space_group": "C2", "property": "electronic permittivity and Born charges", "method": {"name": "HSE06 perturbation theory, with the ions held, on the structure from r²SCAN+rVV10", "program": "dft", "known_error": "In our tests of HSE06 on 19 crystals without moments, the electronic permittivity was typically 2% from the measured one, and at worst 35% too low."}, "notes": ["The indices and the reflectance, at normal incidence, hold well below the gap and above the vibrations, and the polarisability is by Clausius and Mossotti's relation. A single permittivity is a mean over directions, and the single index and the reflectance follow from the mean electronic permittivity. The principal indices are listed lowest first, and the birefringence is their spread.", "Tensors have x along a and y in the plane of a and b, and a Born tensor is that of the atom at its site's listed position, with a row for each direction of the field. An element's sites are numbered in the structure's order.", "The structure's stability wasn't tested in HSE06.", "The remaining notes are on the crystal's structure and ground state.", "The gap in r²SCAN+rVV10 is typically 20 to 30% too narrow, by our tests."], "caution": "The crystal's structure or ground state is in some doubt; see the notes after the results.", "structure": {"cell": {"a": 17.57, "b": 4.435, "c": 6.315, "beta": 93.12}, "sites": [["Sr", "4c", 0.2462, 0, 0.2501], ["As", "4c", 0.0954, 0.4641, 0.4253], ["As", "4c", 0.0915, 0.9651, 0.7835], ["O", "4c", 0.1049, 0.5706, 0.7074], ["O", "4c", 0.1067, 0.0702, 0.5047], ["O", "4c", 0.1821, 0.0103, 0.8969], ["O", "4c", 0.1896, 0.5083, 0.3677]], "relaxed_in": "r²SCAN+rVV10", "starting_structure": "a guess, made by putting other elements into another crystal's structure, and relaxing or resizing it with learned potentials"}, "values": {"electronic_permittivity": 3.07, "refractive_index": 1.75, "principal_refractive_indices": [1.695, 1.728, 1.827], "birefringence": 0.132, "reflectance_below_the_gap": 0.075, "electronic_polarisability_Å3_per_formula_unit": 12.0, "electronic_permittivity_tensor": [[2.97, 0, 0.04], [0, 3.34, 0], [0.04, 0, 2.89]], "born_charges_e": [{"site": "Sr", "mean": 2.46, "tensor": [[2.42, 0.02, 0.17], [0.04, 2.5, 0.05], [0.06, 0.01, 2.47]]}, {"site": "As1", "mean": 2.48, "tensor": [[2.29, 0.11, -0.05], [0.11, 3.16, 0.31], [-0.28, -0.38, 2.0]]}, {"site": "As2", "mean": 2.55, "tensor": [[2.03, 0.03, 0.32], [0.1, 3.25, -0.24], [0.48, 0.48, 2.37]]}, {"site": "O1", "mean": -1.94, "tensor": [[-1.06, 0.04, 0.02], [0.26, -2.99, -1.27], [-0.1, -0.65, -1.76]]}, {"site": "O2", "mean": -1.96, "tensor": [[-0.91, -0.09, 0.02], [0.01, -3.02, 1.27], [0.26, 0.6, -1.95]]}, {"site": "O3", "mean": -1.83, "tensor": [[-2.27, -0.06, -0.49], [-0.18, -1.36, -0.05], [-1.09, -0.14, -1.88]]}, {"site": "O4", "mean": -1.77, "tensor": [[-2.51, -0.08, 0.01], [-0.22, -1.54, -0.01], [0.68, 0.14, -1.24]]}]}, "ground_state": {"method": "r²SCAN+rVV10", "program": "dft", "energy_above_hull_meV_per_atom": 13, "magnetic_order": "none"}, "notes_on_the_results": {"notes": ["Light that passes straight through the layers has indices of 1.699 and 1.827, which differ by 0.128.", "The remaining notes are on the crystal's structure and ground state.", "Learned potentials relaxed some other structures of this formula and put them higher, and DFT didn't calculate them, so one may still be lower."]}, "run_times": {"this_property": ["HSE06 single point (14 atoms, 15 k-points): 12 s on 16 vCPUs (AMD EPYC).", "HSE06 DFPT permittivity and Born charges with their ground state (14 atoms, 15 k-points, further k-points of its own for the field's response): 56 s on 16 vCPUs (AMD EPYC).", "Together these used 18 vCPU-minutes."]}}